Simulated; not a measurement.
{"formula": "Li2CuHgF8", "space_group": "C2/m", "property": "refractive index and optical absorption", "method": {"name": "r²SCAN by independent particles, moved to HSE06's gap, without excitons, local fields, phonons or spin–orbit coupling", "program": "dft", "known_error": "We have no test on magnets, and in our tests on 54 other crystals with direct gaps over 1.2 eV, it missed the refractive index measured below the gap by 3% on average."}, "notes": ["The onsets share the error of HSE06's gap. We have no test on such magnets, and in our tests on 44 magnetic insulators of 3d metals HSE06 missed the measured gap by 0.7 eV on average.", "The remaining notes are on the crystal's structure and ground state.", "r²SCAN can choose the wrong magnetic order, or give one to a crystal that really has none."], "caution": "Some of these results are doubtful; see the notes after them.", "structure": {"cell": {"a": 6.586, "b": 6.391, "c": 6.734, "beta": 96.4}, "sites": [["Li", "4i", 0.4976, 0, 0.2369], ["Cu", "2a", 0, 0, 0], ["Hg", "2c", 0, 0, 0.5], ["F", "4g", 0, 0.2795, 0], ["F", "4h", 0, 0.3191, 0.5], ["F", "4i", 0.1995, 0, 0.2022], ["F", "4i", 0.2079, 0, 0.7533]], "relaxed_in": "r²SCAN", "starting_structure": "a calculated one from the Alexandria database"}, "values": {"refractive_index_at_long_wavelengths": 1.98, "electronic_permittivity": 3.91, "refractive_index_at_589_nm": 2.96, "refractive_index_at_589_nm_by_polarisation": {"at 34° from a": 1.54, "at 40° from c": 2.19, "along b": 4.37}, "birefringence_at_long_wavelengths": 0.917, "birefringence_at_589_nm": 2.83, "abbe_number": null, "onset_of_direct_absorption_at_1_per_μm_eV": 2.16, "onset_above_band_gap_eV": 0.0, "onset_of_direct_absorption_at_10_per_μm_eV": 2.19, "direct_absorption_at_589_nm_per_μm": 0, "efficiency_of_an_ideal_solar_cell_0.5_μm_thick_by_direct_absorption_percent": 19.2}, "ground_state": {"method": "r²SCAN", "program": "dft", "energy_above_hull_meV_per_atom": 53, "magnetic_order": "antiferromagnetic"}, "notes_on_the_results": {"notes": ["Every transition is moved up by 1.40 eV, which makes the least direct gap 2.16 eV, as in HSE06. That is also its band gap.", "The transition across r²SCAN's least direct gap is weak: its Kane energy 2|p|²/m is 0.13 eV, as a mean over polarisations. No transition at that point up to 3.0 eV higher has a mean Kane energy of 1 eV. But absorption is strong just above that gap, so the transition across the least direct gap doesn't describe the edge.", "Some polarisation reaches 1 per μm at 2.16 eV, and at 2.63 eV all of them do, a spread of 0.47 eV. The first polarisation lies at 7° from b and the last at 17° from a, 90° apart.", "Up to 9 eV, the mean ε₂, smoothed by 0.1 eV, has peaks of 9.5 at 2.3 eV, 2.4 at 4.5 eV, 3.2 at 5.2 eV and 2.9 at 6.2 eV.", "The mean index doesn't rise from 656 nm to 486, where it is 2.43 and 0.87, so it has no Abbe number.", "Sunlight (AM1.5G) offers 11.3 mA/cm² above the band gap of 2.16 eV, of which a film 500 nm thick on a mirror, with no reflection at its front, absorbs 11.2. With only the radiative loss of a perfect absorber with that gap, a film's efficiency would be 19.2%. That is as uncertain as the absorption near the edge.", "The shift exceeds the gap that it corrects, so the strength of the absorption near the edge is uncertain. Where that absorption is strong, the index is uncertain too, even at long wavelengths. In a magnet one shift for all transitions is crude, and those within an ion's own shell, which colour many such crystals, are missing. If p, d or f levels of Hg form a band edge, spin–orbit coupling mixes them, which can brighten a weak or forbidden transition, though not one that parity forbids, and can shrink the spread between polarisations.", "The remaining notes are on the crystal's structure and ground state.", "At its size, the gap in r²SCAN is typically 20 to 40% too narrow, by our tests, and can be under half the real one."]}, "run_times": {"this_property": ["HSE06 single point with band energies (24 atoms, 30 k-points, bands at 8 k-points, spin-polarised): 79 s on 16 vCPUs (Intel Xeon).", "r²SCAN single point with independent-particle optics (24 atoms, 144 k-points, 72-point k-mesh for the optics, 166 bands, k·p interpolation between the k-points, spin-polarised): 1.8 min on 16 vCPUs (Intel Xeon).", "r²SCAN single point with independent-particle optics (24 atoms, 144 k-points, 1 k-point for the optics, 30 empty bands, spin-polarised): 30 s on 16 vCPUs (AMD EPYC).", "Together these used 57 vCPU-minutes."]}}